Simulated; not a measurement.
{"formula": "CdSiAsP", "space_group": "Cc", "property": "point defect", "of": {"defect": "P on As's site"}, "method": {"name": "HSE06 supercell at one k-point, with the atoms held where r²SCAN left them after a search in PBEsol, and corrected for its size", "program": "VASP 6.6.1, with our DFT code for the band gap and the permittivities, and pydefect 0.10.1 for the correction"}, "notes": ["Charges from +2 to −2 were calculated, in a supercell of 48 atoms whose images lie 10.6 Å apart. There, at one mean-value k-point, away from Γ, VASP relaxed 17 defect structures with PBEsol, and then, with r²SCAN, the best at each charge that the defect held. A relaxation stops, often at its first step in the second functional, once it is predicted to gain under 4 meV more in the first or 8 meV in the second, and that gain is counted. One that runs out of steps may have up to 50 meV left. The size correction (after Kumagai and Oba) uses a static permittivity of 12.5 to 13.2 by axis.", "VASP then ran HSE06 on one of the defect's structures and on the perfect cell, with the atoms held. Those are the states that were stable in r²SCAN or might become so, and the hybrid hasn't tested any other charge. The valence-band top is the perfect cell's highest level, moved by r²SCAN's step from its k-point to the true top, and the gap of 1.8 eV is HSE06's by our DFT code.", "An electron that might trap itself beside it wasn't sought. Only the nearest neighbours are listed, so longer bonds may be left out.", "The remaining notes are on the crystal's structure and ground state.", "The gap in r²SCAN is typically 20 to 30% too narrow, by our tests."], "values": {"host_band_gap_eV": 1.82, "stable_charges": [0], "transition_levels": []}, "structure": {"cell": {"a": 8.217, "b": 8.213, "c": 6.694, "beta": 127.05}, "sites": [["Cd", "4a", 0, 0.1332, 0], ["Si", "4a", 0.0128, 0.38, 0.5], ["As", "4a", 0.1545, 0.1443, 0.7493], ["P", "4a", 0.1121, 0.3991, 0.251]], "relaxed_in": "r²SCAN", "starting_structure": "a calculated one from the Open Quantum Materials Database"}, "ground_state": {"method": "r²SCAN", "program": "our DFT code", "energy_above_hull_meV_per_atom": 3, "magnetic_order": "none"}, "notes_on_the_results": {"notes": ["The defect is neutral at every Fermi level, with no level found in the gap. No positive state was found to be stable in the gap. No negative state was found to be stable in the gap.", "Counting from the valence-band top, the study from r²SCAN's energies, in the same gap, has no level in the gap.", "At a charge of 0, it has 2 Si at 2.26 to 2.29 Å and 2 Cd at 2.59 Å, where As had 2 Si at 2.36 Å and 2 Cd at 2.65 Å."], "on_the_method": {"known_error": "This sort of defect wasn't checked systematically, but donors' levels deeper than 0.1 eV were 0.3 eV from measured ones on average, and anion vacancies' 0.5 eV."}}, "run_times": {"this_property": ["Our DFT code, r²SCAN single point (8 atoms, 60 k-points): 10 s on 4 vCPUs (AMD EPYC).", "Our DFT code, HSE06 single point with band energies (8 atoms, 80 k-points, bands at 4 k-points): 86 s on 16 vCPUs (AMD EPYC).", "Our DFT code, r²SCAN single point with band energies (8 atoms, 5×5×5 k-mesh, bands at 4 k-points): 13 s on 4 vCPUs (AMD EPYC).", "Our DFT code, r²SCAN DFPT Γ-point phonons, permittivity and Born charges with their ground state (8 atoms, 128 k-points, further k-points of its own for the field's response): 90 s on 16 vCPUs (AMD EPYC).", "pydefect, finite-size charge corrections, 14 runs: 2 to 3 s each on 4 vCPUs, summing to 29 s.", "Its runs, timed or not, include those on the perfect crystal, and the semilocal search for the defect's structures."]}}